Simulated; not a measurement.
{"formula": "K3LiHg2F9", "space_group": "P-3m1", "property": "Bader charges", "method": {"name": "r²SCAN, with Bader's analysis of the density", "program": "our DFT code", "known_error": "In our tests on over 100 crystals, our DFT code's and VASP's mean charges of an element differed by 0.01 e in the median, and by about 0.3 e at most, in perchlorates, where our DFT code's match a calculation with all the electrons."}, "notes": ["Sites are numbered by element in the order of the structure's list, and are given only where an element's atoms differ by 0.05 e or more.", "A Bader charge is not an oxidation state: in a salt it's usually smaller, and in an alloy it also counts how the atoms share the space.", "Our own script averages the atoms' charges, and gives any maximum of the density on a bond between two like atoms of a non-metal or metalloid to those atoms.", "Electrons between the atoms, as in an electride, count as an atom's unless the density has a maximum there.", "The values leave out spin–orbit coupling.", "The remaining notes are on the crystal's structure and ground state.", "Without a U, r²SCAN can turn an insulating oxide or halide with moments into a metal.", "r²SCAN can give a metal moments that are too large, or that the real one lacks, and can choose the wrong order."], "caution": "The crystal's structure or ground state is in some doubt; see the notes after the results.", "values": {"mean_charges_e": {"K": 0.91, "Li": 0.92, "Hg": 1.43, "F": -0.72}, "charges_of_unlike_sites_e": {"F1": -0.69, "F2": -0.74}, "mean_basin_volumes_Å3": {"K": 20.1, "Li": 2.9, "Hg": 16.0, "F": 15.4}}, "structure": {"cell": {"a": 6.004, "c": 7.485}, "sites": [["K", "1a", 0, 0, 0], ["K", "2d", "1/3", "2/3", 0.3543], ["Li", "1b", 0, 0, 0.5], ["Hg", "2d", "1/3", "2/3", 0.8144], ["F", "3e", 0.5, 0, 0], ["F", "6i", 0.1575, 0.8425, 0.6571]], "relaxed_in": "r²SCAN", "starting_structure": "a calculated one from the Alexandria database"}, "ground_state": {"method": "r²SCAN", "program": "our DFT code", "energy_above_hull_meV_per_atom": 29, "magnetic_order": "ferromagnetic", "kind_of_order_is_decided_in_this_method": false}, "notes_on_the_results": {"notes": ["The remaining notes are on the crystal's structure and ground state.", "The magnetic order is undecided, since the lowest states are too close to rank with confidence.", "The Hg ions lie on a symmetry axis and, by a rough count from the net moment, may have their d level partly filled, and no run started from a Jahn–Teller distortion that alternates from ion to ion. So r²SCAN could have missed a gap that needs such a distortion, or an order of the orbitals or charges.", "The ground state's Fermi level lies about 0.3 eV below a gap of about 2.6 eV, with 1 hole between them for every 15 atoms."]}, "run_times": {"this_property": ["Our DFT code, r²SCAN single point with Bader charges (15 atoms, 486 k-points, spin-polarised): 29 s on 16 vCPUs (Intel Xeon)."]}}